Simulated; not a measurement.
{"kind": "a ferroelectric domain wall's energy and its barrier to moving", "material": "HfO₂", "phase": "the polar orthorhombic phase (Pca2₁), with its long axis a, its polar and spacer layers of oxygen stacked along b, and its polar axis c. Its non-polar parent is taken as the cubic fluorite", "condition": "a bulk crystal strained across its polar axis, by +3% along a and 0% along b, with c relaxed, as in a film", "wall": "180° wall on (010), with the tetragonal pattern kept and the polar layers in register", "domains": "B is A under the operation (−a,b,−c) about a cation's site of the cubic fluorite. The tetragonal pattern is the oxygen columns' alternating shift along a.", "route": "As the wall moves, each oxygen stays within its own tetrahedron of cations.", "method": "Plane-wave PAW DFT at 0 K, with no applied field and no zero-point energy, in our DFT code, whose builds are named with the runs below. The main method is r²SCAN+rVV10, on whose forces the structures were relaxed. The periodic cell has 132 sites and two walls, and is 55 Å long. Its first two vectors are the single domain's, and its third was free, under that domain's own stress, so that the energies are enthalpies. The two domains were joined at a plane and relaxed, from 1 start. The learned potential PET-MAD then relaxed 15 shaken or shifted copies of one wall, and found no other low form that passed our tests. Each of the three relaxing functionals later began again from HfO₂'s form at a biaxial strain of +2%, whose domains have slid past each other along y. Where that ended lower, with a slide at the wall of 0.3 Å in r²SCAN+rVV10, that form, and a band that began from HfO₂'s, replace the first ones. The step is a climbing elastic band of 9 images, on which one wall moves by 5.02 Å to its next like place, everywhere at once. PET-MAD relaxed 4 starting paths, and DFT 1 of them, with steps that the potential proposed. For those starts and steps, a rough term for long-range electric fields was added to the potential. All that was done again in r²SCAN and PBEsol, each from its own relaxed crystal. The values in LDA and HSE06 are single points on the main method's structures, stretched to each one's own lattice, which tend to agree better than separate relaxations would. At this wall the LDA can favour the form halfway through a step, where it usually has no point. So its barriers, which count from a band's ends, can lie far under its highest climbs, as they did by 21 to 69% in three alloys that are rich in Zr. Our DFT code's energies are on a 4×4×1 k-mesh through Γ, where the relaxations had it shifted, at a cutoff of 540 eV (510 in HSE06). Its search for lower electronic states was on for each of those points, which were closed shells, without spin. A real wall moves far more easily, by small nuclei and with the help of heat.", "numerical_checks": "In a few early wurtzites and PbTiO₃, VASP's wall energies and barriers on the same structures lay within 3% of these. In 19 walls a search three times as wide changed no energy by over 0.1%, and lowered no barrier by over 3.4 mJ/m² (7%). In short cells of 17 wurtzites and PbTiO₃ the RPA's wall energies lay 3 to 14% over r²SCAN's, and its barriers within 9%. In AgI, CuI and CuBr its energies were 25 to 290% higher, and its barriers up to 41%. In nine fluorites its energies lay within 3%, but for the Pbca wall's, which were about 10 mJ/m² (35 to 71%) lower, and its barriers were up to 54% higher. In longer cells GaN's values moved by under 1%, and the energy and barrier of PbTiO₃'s 90° wall by 1.5 and 11%.", "series": ["The 180° wall on (010), with the tetragonal pattern kept and the polar layers in register, moving so that each oxygen stays within its own tetrahedron of cations, in bulk HfO₂ that is strained across its polar axis, changing the strain along a"], "lab_check": "No measured wall energy, barrier or binding energy was found for HfO₂ or ZrO₂, so these values are unchecked. Of the first twelve 180° walls calculated in Hf₀.₅Zr₀.₅O₂, the main method's lowest is the one that is locally Pbca, which is the one that has been imaged (PMC8814215). That is a weak test, since earlier calculations agree. A preprint's line scans find more La at two of HfO₂'s walls than in the domains (arXiv:2603.15041), and our mark, set beforehand, was that La paired with a vacancy binds by over 0.05 eV at more than half of the walls. It does so at four of the six that were calculated, one of them by only 0.07 eV, and the other two give no binding, since the vacancy hops. That too is weak, as it tests only a sign, and our rule for telling a hop was settled after those runs.", "doubts": ["Some of these results are doubtful; see the notes after them."], "wall_energy_mJ_per_m2": {"r²SCAN+rVV10": 327.2, "r²SCAN": 278.5, "PBEsol": 298.7, "LDA": 372.4, "HSE06": 258.9}, "barrier_to_one_step_mJ_per_m2": {"r²SCAN+rVV10": 127.3, "r²SCAN": 125.8, "PBEsol": 129.4, "LDA": 130.1, "HSE06": 129.2}, "agreement": "The methods agree on the sign of the wall's energy, and span 30% of the largest value. The methods agree on the sign of the barrier, and span 3% of the largest value.", "frame": "The wall lies in the xy plane, with the domain A above it and B below, and a step moves it upwards, so that B grows. From the non-polar parent, A's cations are shifted against its anions towards +x, and B's towards −x, and at a 90° wall both towards +z as well. A row is a line of atoms along x.", "in_r²SCAN+rVV10": {"single_domain": {"lattice_Å": {"a": 5.388, "b": 5.018, "c": 5.007}, "tensile_stress_GPa": {"a": 9.7, "b": 2.9, "c": 0.0}, "change_of_polarisation_as_the_wall_passes_by_Berry_phases_µC_per_cm2": 94.1}, "expansion_across_the_wall_pm": 15, "offset_of_A's_cation_lattice_from_B's_along_x_and_y_pm": [-15, 34], "rows_across_the_wall": {"columns": "element, height above the wall (Å), shift along x (Å) from the middle of its four cations in the cubic parent", "rows": ["O -7.5 0.537", "O -7.5 0.542", "O -5.0 -0.019", "O -5.0 -0.010", "O -2.5 0.436", "O -2.5 0.488", "O 0.0 0.000", "O 0.0 0.000", "O 2.5 -0.436", "O 2.5 -0.487", "O 5.0 0.019", "O 5.0 0.010", "O 7.5 -0.537", "O 7.5 -0.542"]}, "bonds_and_charges": {"about": "An ion's neighbours are the counter-ions within 1.27 times the mean of its three shortest bonds.", "in_a_domain": {"O": {"least_and_most_Bader_charge": [-1.37, -1.36]}, "Hf": {"ions_by_number_of_neighbours": {"7": 4}, "shortest_mean_longest_bond_Å": [2.03, 2.16, 2.312], "least_and_most_Bader_charge": [2.73, 2.73]}}, "within_2.9_Å_of_the_wall": {"O": {"least_and_most_Bader_charge": [-1.37, -1.35]}, "Hf": {"ions_by_number_of_neighbours": {"6": 2, "7": 2}, "shortest_mean_longest_bond_Å": [2.004, 2.139, 2.373], "least_and_most_Bader_charge": [2.72, 2.74]}}, "the_same_at_the_top_of_the_step": {"O": {"least_and_most_Bader_charge": [-1.38, -1.35]}, "Hf": {"ions_by_number_of_neighbours": {"7": 3, "8": 1}, "shortest_mean_longest_bond_Å": [2.008, 2.204, 2.574], "least_and_most_Bader_charge": [2.73, 2.73]}}}, "step": {"wall's_area_in_the_cell_Å2": 27.0, "images'_energies_meV": [0, 10, 45, 135, 214, 160, 214, 134, 45, 12, 0], "share_of_the_step's_dipole_by_formal_charges": [0.0, 0.03, 0.09, 0.21, 0.37, 0.5, 0.63, 0.79, 0.91, 0.96, 1.0], "furthest_move": "O, by 1.31 Å", "order": "The cell's 2 moving rows go together.", "field_that_would_tilt_every_image_below_the_start_to_first_order_MV_per_cm": 8.1}}, "in_r²SCAN": {"lattice_Å": {"a": 5.404, "b": 5.03, "c": 5.028}, "tensile_stress_GPa": {"a": 8.7, "b": 2.6, "c": 0.0}, "change_of_polarisation_as_the_wall_passes_by_Berry_phases_µC_per_cm2": 87.3}, "in_PBEsol": {"lattice_Å": {"a": 5.385, "b": 5.018, "c": 5.003}, "tensile_stress_GPa": {"a": 9.2, "b": 2.8, "c": 0.0}, "change_of_polarisation_as_the_wall_passes_by_Berry_phases_µC_per_cm2": 95.0}, "band_edges": {"about": "On the k-mesh, with the potentials lined up in the middles of the domains.", "r²SCAN+rVV10": {"gap_of_a_single_domain_eV": 4.989, "gap_of_the_cell_with_walls_eV": 4.969, "shifts_of_its_valence_and_conduction_edges_eV": [0.06, 0.04]}, "HSE06": {"gap_of_a_single_domain_eV": 6.126, "gap_of_the_cell_with_walls_eV": 6.098, "shifts_of_its_valence_and_conduction_edges_eV": [0.07, 0.04]}}, "structure_in_r²SCAN+rVV10": {"about": "The atoms within 5.5 Å of the plane where the domains were joined, in Å.", "cell": [[5.007, 0.0, 0.0], [0.0, 5.388, 0.0], [0.0, 0.688, 55.504]], "atoms": ["O 1.312 1.043 -5.258", "O 3.821 1.341 -5.241", "O 1.320 3.726 -4.924", "O 3.832 4.037 -4.900", "Hf 0.079 2.377 -3.879", "Hf 2.578 0.022 -3.926", "O 1.807 1.740 -2.853", "O 4.286 0.611 -2.846", "O 1.843 4.412 -2.326", "O 4.354 3.229 -2.213", "Hf 0.202 -0.292 -1.314", "Hf 2.574 2.684 -1.188", "O 1.317 1.041 -0.231", "O 3.702 1.685 0.246", "O 1.274 3.714 0.057", "O 3.746 4.399 -0.042", "Hf -0.189 3.017 1.329", "Hf 2.446 0.042 1.203", "O 0.734 2.114 2.861", "O 3.213 0.985 2.868", "O 0.666 4.884 2.228", "O 3.177 3.702 2.341", "Hf -0.067 0.348 3.894", "Hf 2.441 2.704 3.941", "O 1.197 1.384 5.256", "O 3.706 1.683 5.273", "O 1.187 4.077 4.915", "O 3.699 4.388 4.939"]}, "notes_on_the_results": {"doubts": ["A slid wall can step more cheaply by first undoing its slide. "]}, "run_times": ["r²SCAN+rVV10 relaxation of the unit cell in our DFT code, with starts or steps proposed by the learned potential PET-MAD, and its Berry phases, 3 runs (12 atoms): 73 to 108 s each on 8 vCPUs (AMD EPYC).", "r²SCAN+rVV10 relaxations and elastic bands of a clean wall in our DFT code, with starts or steps proposed by the learned potential PET-MAD and a rough term for long-range fields, 2 runs (132 atoms): 4,436 to 5,934 s each on 16 vCPUs (AMD EPYC).", "r²SCAN+rVV10 relaxation of a clean wall in our DFT code, with starts or steps proposed by the learned potential PET-MAD, 2 runs (132 atoms): 125 to 313 s each on 16 vCPUs (AMD EPYC).", "r²SCAN+rVV10 elastic band of a clean wall in our DFT code, with starts or steps proposed by the learned potential PET-MAD and a rough term for long-range fields (132 atoms): 1,851 s on 16 vCPUs (AMD EPYC).", "r²SCAN+rVV10 single points in our DFT code, with a search for lower electronic states (132 atoms): 1,769 s on 16 vCPUs (AMD EPYC 9755).", "LDA relaxation of the unit cell in our DFT code, with starts or steps proposed by the learned potential PET-MAD, and its Berry phases, 2 runs (12 atoms): 55 to 171 s each on 8 vCPUs (AMD EPYC, Intel Xeon).", "LDA single points in our DFT code, with a search for lower electronic states (132 atoms): 446 s on 16 vCPUs (AMD EPYC 9755).", "HSE06 relaxation of the unit cell in our DFT code, with starts or steps proposed by the learned potential PET-MAD, 2 runs (12 atoms): 63 to 135 s each on 8 vCPUs (AMD EPYC).", "HSE06 single points in our DFT code, with a search for lower electronic states (132 atoms): 174 s on one H100.", "r²SCAN relaxation of the unit cell in our DFT code, with starts or steps proposed by the learned potential PET-MAD, and its Berry phases, 3 runs (12 atoms): 61 to 83 s each on 8 vCPUs (AMD EPYC).", "r²SCAN relaxations and elastic bands of a clean wall in our DFT code, with starts or steps proposed by the learned potential PET-MAD and a rough term for long-range fields, 2 runs (132 atoms): 7,240 to 11,922 s each on 16 vCPUs (AMD EPYC, Intel Xeon).", "r²SCAN relaxation of a clean wall in our DFT code, with starts or steps proposed by the learned potential PET-MAD (132 atoms): 291 s on 16 vCPUs (AMD EPYC).", "r²SCAN single points in our DFT code, with a search for lower electronic states (132 atoms): 1,819 s on 16 vCPUs (Intel Xeon).", "PBEsol relaxation of the unit cell in our DFT code, with starts or steps proposed by the learned potential PET-MAD, and its Berry phases, 3 runs (12 atoms): 63 to 92 s each on 8 vCPUs (AMD EPYC).", "PBEsol relaxations and elastic bands of a clean wall in our DFT code, with starts or steps proposed by the learned potential PET-MAD and a rough term for long-range fields, 2 runs (132 atoms): 3,342 to 3,748 s each on 16 vCPUs (AMD EPYC).", "PBEsol relaxation of a clean wall in our DFT code, with starts or steps proposed by the learned potential PET-MAD (132 atoms): 255 s on 16 vCPUs (AMD EPYC).", "PBEsol single points in our DFT code, with a search for lower electronic states (132 atoms): 305 s on 16 vCPUs (Intel Xeon)."]}